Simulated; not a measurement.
{"formula": "Ti4CoZn", "space_group": "P4/mmm", "property": "Bader charges", "method": {"name": "r²SCAN, with Bader's analysis of the density", "program": "our DFT code", "known_error": "In our tests on over 100 crystals, our DFT code's and VASP's mean charges of an element differed by 0.01 e in the median, and by about 0.3 e at most, in perchlorates, where our DFT code's match a calculation with all the electrons."}, "notes": ["Sites are numbered by element in the order of the structure's list, and are given only where an element's atoms differ by 0.05 e or more.", "A Bader charge is not an oxidation state: in a salt it's usually smaller, and in an alloy it also counts how the atoms share the space.", "Our own script averages the atoms' charges, and gives any maximum of the density on a bond between two like atoms of a non-metal or metalloid to those atoms.", "Electrons between the atoms, as in an electride, count as an atom's unless the density has a maximum there.", "The remaining notes are on the crystal's structure and ground state.", "r²SCAN can give a metal moments that are too large, or that the real one lacks, and can choose the wrong order."], "caution": "The crystal's structure or ground state is in some doubt; see the notes after the results.", "structure": {"cell": {"a": 2.988, "c": 10.241}, "sites": [["Ti", "2g", 0, 0, 0.3272], ["Ti", "2h", 0.5, 0.5, 0.1467], ["Co", "1a", 0, 0, 0], ["Zn", "1d", 0.5, 0.5, 0.5]], "relaxed_in": "r²SCAN", "starting_structure": "a calculated one from the Open Quantum Materials Database"}, "values": {"mean_charges_e": {"Ti": 0.64, "Co": -1.48, "Zn": -1.08}, "charges_of_unlike_sites_e": {"Ti1": 0.39, "Ti2": 0.89}, "mean_basin_volumes_Å3": {"Ti": 13.5, "Co": 18.0, "Zn": 19.3}}, "ground_state": {"method": "r²SCAN", "program": "our DFT code", "energy_above_hull_meV_per_atom": 0, "magnetic_order": "antiferromagnetic", "kind_of_order_is_decided_in_this_method": false}, "notes_on_the_results": {"notes": ["The remaining notes are on the crystal's structure and ground state.", "The magnetic order is undecided, since the lowest states are too close to rank with confidence."]}, "run_times": {"this_property": ["Our DFT code, r²SCAN single point with Bader charges (12 atoms, 576 k-points, spin-polarised): 35 s on 16 vCPUs (AMD EPYC)."]}}